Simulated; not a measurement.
{"formula": "La4PdPt3", "space_group": "Pmm2", "property": "Bader charges", "method": {"name": "r²SCAN, with Bader's analysis of the density", "program": "our DFT code", "known_error": "In our tests on over 100 crystals, our DFT code's and VASP's mean charges of an element differed by 0.01 e in the median, and by about 0.3 e at most, in perchlorates, where our DFT code's match a calculation with all the electrons."}, "notes": ["Sites are numbered by element in the order of the structure's list, and are given only where an element's atoms differ by 0.05 e or more.", "A Bader charge is not an oxidation state: in a salt it's usually smaller, and in an alloy it also counts how the atoms share the space.", "Our own script averages the atoms' charges, and gives any maximum of the density on a bond between two like atoms of a non-metal or metalloid to those atoms.", "Electrons between the atoms, as in an electride, count as an atom's unless the density has a maximum there.", "The values leave out spin–orbit coupling."], "structure": {"cell": {"a": 3.984, "b": 4.557, "c": 11.175}, "sites": [["La", "1a", 0, 0, 0], ["La", "1b", 0, 0.5, 0.2681], ["La", "1c", 0.5, 0, 0.4951], ["La", "1d", 0.5, 0.5, 0.767], ["Pd", "1a", 0, 0, 0.721], ["Pt", "1b", 0, 0.5, 0.5434], ["Pt", "1c", 0.5, 0, 0.2248], ["Pt", "1d", 0.5, 0.5, 0.0389]], "relaxed_in": "r²SCAN", "starting_structure": "a calculated one from the Alexandria database"}, "values": {"mean_charges_e": {"La": 1.48, "Pd": -1.26, "Pt": -1.55}, "charges_of_unlike_sites_e": {"La1": 1.49, "La2": 1.5, "La3": 1.48, "La4": 1.44, "Pt1": -1.58, "Pt2": -1.53, "Pt3": -1.53}, "mean_basin_volumes_Å3": {"La": 22.1, "Pd": 26.9, "Pt": 29.2}}, "ground_state": {"method": "r²SCAN", "program": "our DFT code", "energy_above_hull_meV_per_atom": 0, "magnetic_order": "none"}, "run_times": {"this_property": ["Our DFT code, r²SCAN single point with Bader charges (8 atoms, 432 k-points): 60 s on 4 vCPUs (AMD EPYC)."]}}